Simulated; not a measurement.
{"formula": "CaSc2Mg3", "space_group": "P4/mmm", "property": "orbital make-up of the electronic states", "method": {"name": "r²SCAN, with Löwdin's projections of the states", "program": "our DFT code", "known_error": "In our tests on 61 crystals, our DFT code and VASP agreed within 0.05 eV on a centre and 1 point on a share nine times in ten, but another choice of orbitals often changes a share by 10 to 60% of itself, and typically moves a centre by 0.1 eV, or by 0.3 for an early metal's d and 0.7 for a metal's p."}, "notes": ["Our DFT code projects the states on free atoms' orbitals, made orthogonal by Löwdin's method, and our own script averages over energy, so counts and shares are approximate.", "A shell's centre is the mean energy of the middle 80% of its filled states, over all its element's atoms, and its marks are the means around their 10% and 90% points. Its count includes its share of the bonds, so a formally empty shell has one too.", "Energies are from the Fermi level, and states are counted down to −17 eV. A shell may have gaps between its marks, so its centre is a mean and needn't be a level. Weight in a distant band can pull a mark far out, and the centre too.", "Densities of states are of both spins, and are converged to about 5%, except beside narrow peaks and in dips. Those at the Fermi level are averaged over about 0.1 eV, so beside a steep edge they take in its tail.", "The rest of the states lies in shells that aren't named, such as most elements' outer s, or in no orbital, as between the atoms. Most metals' empty p shells aren't projected on, so their neighbours' counts and shares take in part of that weight.", "The empty d shell of Ca is projected on for the shares, and not for the counts.", "The d shells of Ca and Sc are wide enough to take in part of the neighbours' states, so their weight in the filled states and at the Fermi level can be too high."], "caution": "The crystal's structure or ground state is in some doubt; see the notes after the results.", "structure": {"cell": {"a": 3.671, "c": 11.448}, "sites": [["Ca", "1a", 0, 0, 0], ["Sc", "2g", 0, 0, 0.3475], ["Mg", "1d", 0.5, 0.5, 0.5], ["Mg", "2h", 0.5, 0.5, 0.1941]], "relaxed_in": "r²SCAN", "starting_structure": "a calculated one from the Alexandria database"}, "values": {"filled_shells": {"Sc 3d": {"electrons_per_atom": 2.1, "centre_eV": -0.9, "lower_mark_eV": -2.5, "upper_mark_eV": -0.2}}, "states_at_the_fermi_level_per_eV_per_atom": 0.71, "mean_states_per_eV_per_atom_in_ranges_from_the_fermi_level": {"−1.5 to 0 eV": 0.75, "−0.3 to 0 eV": 0.91, "0 to 0.3 eV": 0.81, "0 to 1.5 eV": 0.86}, "shares_at_the_fermi_level_percent": {"Sc 3d": 50, "Ca 3d": 17, "the rest": 34}, "states_at_the_fermi_level_per_eV_per_atom_of_its_element": {"Ca 3d": 0.72, "Sc 3d": 1.06}}, "ground_state": {"method": "r²SCAN", "program": "our DFT code", "energy_above_hull_meV_per_atom": 40, "magnetic_order": "antiferromagnetic"}, "notes_on_the_results": {"notes": ["Within 1.5 eV of the Fermi level the density of states, per eV and atom and averaged over about 0.1 eV, is highest (1.74) at the upper end of that range. Within 1.5 eV of the Fermi level it is lowest (0.40) at the lower end of that range.", "The remaining notes are on the crystal's structure and ground state.", "Only some starts reach its moments, and DFT often gives such a metal moments that the real one lacks, so this one's may not be real."]}, "run_times": {"this_property": ["Our DFT code, r²SCAN single point with density of states, 2 runs (12 atoms, 300 k-points, 972-point k-mesh for the density of states, spin-polarised): 30 to 35 s each on 16 vCPUs (AMD EPYC).", "Of these, the runs added for the analysis of the shells (methods run: r²SCAN) used 9.3 vCPU-minutes.", "Of these, the runs added for the analysis of the Fermi level (methods run: r²SCAN) used 8.0 vCPU-minutes.", "A calculation may also rest on runs that weren't added for it."]}}